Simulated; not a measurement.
{"material": "amorphous SiO₂/largely crystalline HfO₂ with an oxide layer of 50% Lu and 50% Mo", "family": "dipole layers between amorphous silica and largely crystalline hafnia", "design": {"dopant": "Lu", "codopant": "Mo", "share": 50}, "added_cations_1e14_per_cm2": {"Lu": 3.63, "Mo": 3.63}, "method": "Learned potentials made this structure. NEP89 quenched the two films, and PET-MAD relaxed them, and then, with every mass set to 25 u, melted the middle of the stack at 5000 K, held it at 3200 K for 4.5 ps, cooled it to 1400 K in 9 ps and then to 100 K, and relaxed it. r²SCAN at 500 eV (PAW, Γ point, dipole correction) then relaxed it for up to 12 steps, towards 0.12 eV/Å. Atoms tagged 0 stayed where the potentials put them, and those tagged 2 moved as one body. The undoped stacks' and crystalline oxides' values were calculated beforehand in the DFT code, with the same PAW files. A threshold shift is the vacuum step of a blank, which is the same stack with a layer of HfO₂, less this stack's.", "check_against_measurements": "This method missed its check: for six elements, differences between mean shifts were 0.32 V off, where 0.25 was allowed and predicting no change gives 0.44. That supports a large change's direction, and not its size. The other quantities are unchecked. No measured shift was compared for Lu. No measured shift was compared for Mo.", "limits": "There is no silicon channel, gate metal or fixed charge, and the layer was put at the interface by hand. The potentials have no explicit long-range electrostatics. PET-MAD's energies favour large dipoles more than r²SCAN's do, so it probably exaggerates differences between layers. The slab's free faces can set its gap. The melt's height is fixed by an assumed volume for each oxide, which the added thickness mostly repeats.", "note": "This is one small glass. Its step scatters from glass to glass by 0.6 to 1.2 V, depending on the layer, so only the mean of many is a prediction. A state's shares are as the DFT code divides it among the atoms, and another division would give other shares.", "zero_of_the_shifts": "The blank only adds HfO₂ to HfO₂, which should shift nothing, yet its vacuum step lies 0.26 ± 0.05 V from that of the stack with no layer, for an unknown cause. So the zero of these shifts is unsure by about that much, and those from the blank were mostly more negative than the measured ones. This layer's mean shift is negative from the blank and positive from the stack with no layer, so the calculation doesn't show which way it moves a threshold.", "threshold_shift_of_all_cells_V": {"mean": -0.122, "standard_error": 0.081, "cells": 127, "mean_from_the_stack_with_no_layer": 0.147}, "r2SCAN": {"vacuum_step_hafnia_less_silica_eV": -2.442, "slab_gap_eV": 1.394, "highest_filled_state_shares": {"O": 0.91, "Si": 0.03, "Hf": 0.0, "Mo": 0.0, "Lu": 0.06}, "lowest_empty_state_shares": {"O": 0.4, "Si": 0.01, "Hf": 0.03, "Mo": 0.56, "Lu": 0.0}, "threshold_shift_V": 1.675, "largest_force_left_eV_per_angstrom": 0.109, "dopants": {"Lu": {"effective_coordination_number": 5.07, "oxygen_bond_angstrom": 2.201, "share_of_its_oxygens_on_Si": 0.45, "share_of_its_oxygens_on_Hf": 0.4}, "Mo": {"effective_coordination_number": 4.05, "oxygen_bond_angstrom": 1.789, "share_of_its_oxygens_on_Si": 0.29, "share_of_its_oxygens_on_Hf": 0.29}}, "Si_O_Si_bridges": 41, "oxygens_on_one_Si": 14, "O_O_bonds": 0}, "structure_from_the_learned_potentials": {"cell_angstrom": [10.5, 10.5, 30.0], "elements": "O Si Si O O Si Si O O Si O O O O O O Si Si O O O O O Si O O O O O Si O O Si Si Si O O O O O Si O Si O O Si O Si O O O O O O Si Si Si O Si O Si O O O O O Si Si Si O O O O O Hf O O O O O Hf O Hf O Hf O O O O Hf O O O O O Hf O Hf Hf O Hf O O Hf Hf O O O O Hf O O Hf O O Hf Hf O Hf Hf O Hf Hf O O O Hf O O O O Hf O Hf O O Hf Hf O O O O O O O O O Mo Lu O Mo Lu O Mo O O O O O Mo O Lu O O O O O O O Lu", "tags": "10001001011011011111001100001111101001110010110010011001110010110010011122221221212122121122222112222121121211221221121211111121211221122211111111111111111111111111111111", "positions_angstrom": [[0.453, 2.369, 10.373], [0.858, 0.258, 6.579], [0.683, 7.931, 6.231], [0.767, 7.976, 7.862], [9.723, 0.799, 12.06], [5.648, 7.048, 6.486], [1.409, 3.101, 6.644], [9.85, 8.399, 16.674], [6.904, 7.275, 5.434], [9.878, 6.44, 13.28], [9.67, 1.318, 17.236], [8.52, 2.298, 8.107], [4.931, 3.712, 13.167], [7.065, 0.354, 11.681], [2.857, 6.079, 7.951], [3.948, 3.019, 19.234], [7.561, 5.069, 17.648], [3.127, 1.31, 11.296], [4.637, 1.05, 14.835], [1.84, 7.988, 9.843], [10.346, 3.455, 6.386], [1.143, 9.414, 5.697], [9.393, 7.771, 14.081], [0.295, 0.79, 10.836], [4.306, 6.373, 5.83], [8.108, 4.556, 6.885], [7.948, 8.412, 7.518], [8.141, 2.042, 5.634], [9.256, 6.387, 11.809], [7.49, 2.538, 9.354], [6.755, 7.483, 11.278], [9.214, 5.172, 14.201], [10.226, 8.642, 15.155], [8.178, 8.204, 5.898], [5.991, 0.305, 10.463], [1.36, 10.481, 8.102], [1.685, 6.778, 5.703], [3.014, 2.679, 10.429], [6.216, 9.522, 9.49], [10.22, 2.96, 15.056], [8.206, 0.493, 6.187], [6.148, 6.028, 7.634], [8.218, 1.472, 12.038], [6.993, 0.261, 7.282], [5.869, 3.128, 15.599], [2.224, 7.291, 14.027], [1.627, 2.932, 8.231], [8.802, 3.104, 6.71], [10.337, 9.97, 9.926], [5.395, 8.51, 7.215], [6.852, 3.969, 9.136], [8.284, 2.464, 10.746], [3.809, 6.296, 10.407], [9.749, 0.4, 6.701], [2.838, 5.842, 6.357], [1.652, 3.354, 9.781], [7.776, 6.272, 11.034], [6.976, 5.094, 11.885], [6.639, 9.308, 7.95], [1.596, 1.596, 6.011], [9.758, 4.485, 15.613], [2.412, 4.269, 6.071], [3.382, 7.642, 13.024], [6.221, 1.562, 9.482], [9.667, 7.594, 5.708], [8.064, 9.692, 5.192], [2.483, 6.413, 9.542], [0.899, 9.18, 8.952], [7.376, 5.182, 8.202], [8.14, 6.024, 9.42], [8.491, 1.289, 20.95], [1.578, 4.983, 9.941], [4.618, 6.524, 22.996], [4.288, 8.274, 24.807], [3.139, 10.024, 24.381], [7.097, 4.774, 24.761], [2.934, 1.814, 12.857], [9.541, 8.277, 24.804], [7.139, 10.028, 22.802], [1.904, 8.244, 17.496], [0.476, 1.275, 23.275], [9.838, 10.274, 14.804], [5.732, 4.774, 23.283], [8.553, 8.044, 20.451], [3.142, 3.024, 24.379], [1.844, 4.78, 24.757], [0.754, 6.305, 19.094], [7.145, 6.518, 22.8], [2.963, 6.513, 15.31], [7.58, 9.899, 20.634], [4.615, 3.024, 22.988], [4.614, 10.027, 22.997], [9.866, 6.528, 22.991], [1.843, 1.275, 24.747], [9.54, 4.78, 24.808], [2.085, 9.991, 20.732], [0.786, 8.343, 20.939], [8.395, 6.525, 24.384], [5.73, 1.277, 23.286], [9.538, 1.27, 24.803], [8.394, 3.026, 24.389], [6.107, 8.22, 21.246], [1.89, 3.028, 22.795], [2.332, 3.025, 20.691], [4.716, 4.924, 19.345], [7.146, 3.025, 22.803], [3.263, 1.195, 20.844], [9.866, 3.029, 22.999], [0.725, 1.176, 21.14], [9.975, 1.335, 19.515], [9.86, 10.025, 22.986], [7.099, 8.274, 24.753], [10.077, 4.651, 19.579], [1.89, 10.022, 22.794], [1.894, 6.524, 22.795], [7.371, 3.051, 20.622], [7.405, 6.453, 20.69], [4.284, 1.279, 24.807], [4.789, 8.233, 19.713], [3.142, 6.524, 24.382], [6.314, 1.803, 18.152], [4.765, 1.094, 19.375], [2.069, 6.584, 20.71], [5.97, 6.652, 19.267], [6.614, 4.21, 18.658], [3.435, 6.647, 19.132], [0.481, 4.779, 23.28], [7.886, 2.3, 13.357], [1.847, 8.277, 24.751], [0.925, 3.064, 19.242], [1.082, 10.437, 18.842], [8.393, 10.024, 24.383], [7.096, 1.279, 24.762], [2.482, 10.048, 17.416], [3.331, 8.269, 21.113], [4.286, 4.77, 24.802], [0.48, 8.278, 23.276], [5.728, 8.276, 23.283], [0.773, 4.811, 21.196], [5.971, 1.496, 21.0], [8.579, 4.783, 20.985], [1.527, 0.877, 16.043], [8.88, 3.024, 19.181], [8.98, 10.118, 19.16], [4.811, 8.057, 16.517], [2.936, 3.394, 15.229], [0.994, 6.344, 13.404], [10.354, 1.259, 15.688], [10.123, 8.329, 18.78], [5.959, 4.682, 21.092], [5.846, 1.505, 16.418], [2.086, 6.164, 17.259], [4.215, 0.738, 17.289], [3.968, 2.586, 14.152], [3.514, 9.821, 19.16], [1.836, 0.345, 11.152], [1.324, 8.514, 14.756], [5.528, 6.121, 14.292], [0.388, 5.173, 16.452], [4.979, 6.432, 15.97], [6.038, 9.861, 19.34], [7.005, 4.134, 13.735], [4.474, 0.452, 11.053], [8.601, 5.908, 18.605], [7.125, 0.559, 15.875], [8.409, 4.22, 16.5], [4.199, 5.257, 17.191], [3.258, 4.842, 20.842], [6.668, 6.044, 16.686], [4.994, 6.616, 12.017]]}, "structure_after_r2SCAN": {"cell_angstrom": [10.5, 10.5, 30.0], "elements": "O Si Si O O Si Si O O Si O O O O O O Si Si O O O O O Si O O O O O Si O O Si Si Si O O O O O Si O Si O O Si O Si O O O O O O Si Si Si O Si O Si O O O O O Si Si Si O O O O O Hf O O O O O Hf O Hf O Hf O O O O Hf O O O O O Hf O Hf Hf O Hf O O Hf Hf O O O O Hf O O Hf O O Hf Hf O Hf Hf O Hf Hf O O O Hf O O O O Hf O Hf O O Hf Hf O O O O O O O O O Mo Lu O Mo Lu O Mo O O O O O Mo O Lu O O O O O O O Lu", "tags": "10001001011011011111001100001111101001110010110010011001110010110010011122221221212122121122222112222121121211221221121211111121211221122211111111111111111111111111111111", "positions_angstrom": [[0.516, 2.377, 10.398], [0.858, 0.258, 6.579], [0.683, 7.931, 6.231], [0.767, 7.976, 7.862], [9.786, 0.794, 12.056], [5.648, 7.048, 6.486], [1.409, 3.101, 6.644], [10.231, 8.425, 16.445], [6.904, 7.275, 5.434], [10.263, 6.447, 13.065], [10.154, 1.313, 16.992], [8.52, 2.298, 8.107], [5.242, 3.701, 13.027], [7.109, 0.381, 11.686], [2.857, 6.079, 7.951], [4.414, 2.968, 18.98], [8.008, 5.013, 17.366], [3.186, 1.323, 11.293], [5.024, 1.043, 14.608], [1.856, 7.988, 9.843], [10.346, 3.455, 6.386], [1.143, 9.414, 5.697], [9.776, 7.77, 13.877], [0.357, 0.795, 10.839], [4.306, 6.373, 5.83], [8.108, 4.556, 6.885], [7.948, 8.412, 7.518], [8.141, 2.042, 5.634], [9.574, 6.41, 11.624], [7.505, 2.544, 9.35], [7.064, 7.539, 11.129], [9.642, 5.162, 13.98], [10.609, 8.657, 14.93], [8.178, 8.204, 5.898], [6.031, 0.312, 10.468], [1.36, 10.481, 8.102], [1.685, 6.778, 5.703], [3.066, 2.664, 10.395], [6.225, 9.526, 9.496], [10.693, 2.924, 14.767], [8.206, 0.493, 6.187], [6.148, 6.028, 7.634], [8.296, 1.472, 12.007], [6.993, 0.261, 7.282], [6.249, 3.128, 15.448], [2.601, 7.322, 13.831], [1.627, 2.932, 8.231], [8.802, 3.104, 6.71], [10.376, 9.971, 9.953], [5.395, 8.51, 7.215], [6.852, 3.969, 9.136], [8.34, 2.452, 10.713], [3.891, 6.33, 10.351], [9.749, 0.4, 6.701], [2.838, 5.842, 6.357], [1.701, 3.358, 9.772], [8.062, 6.307, 10.917], [7.266, 5.153, 11.786], [6.639, 9.308, 7.95], [1.596, 1.596, 6.011], [10.194, 4.418, 15.35], [2.412, 4.269, 6.071], [3.755, 7.755, 12.863], [6.238, 1.571, 9.493], [9.667, 7.594, 5.708], [8.064, 9.692, 5.192], [2.525, 6.425, 9.537], [0.899, 9.18, 8.952], [7.376, 5.182, 8.202], [8.296, 5.983, 9.31], [8.983, 1.249, 20.686], [1.65, 4.984, 9.97], [5.122, 6.473, 22.724], [4.792, 8.223, 24.535], [3.644, 9.973, 24.109], [7.601, 4.723, 24.489], [3.072, 1.877, 12.85], [10.045, 8.226, 24.532], [7.644, 9.977, 22.529], [2.313, 8.162, 17.263], [0.98, 1.224, 23.003], [10.249, 10.282, 14.577], [6.237, 4.723, 23.01], [9.024, 7.998, 20.169], [3.647, 2.973, 24.107], [2.349, 4.729, 24.485], [1.21, 6.255, 18.847], [7.65, 6.467, 22.527], [3.367, 6.529, 15.094], [8.047, 9.868, 20.357], [5.12, 2.973, 22.716], [5.118, 9.976, 22.724], [10.371, 6.477, 22.719], [2.348, 1.224, 24.475], [10.044, 4.729, 24.536], [2.563, 9.939, 20.457], [1.268, 8.294, 20.682], [8.9, 6.474, 24.112], [6.235, 1.226, 23.014], [10.042, 1.219, 24.531], [8.898, 2.974, 24.117], [6.586, 8.165, 20.969], [2.394, 2.977, 22.523], [2.811, 2.968, 20.415], [5.181, 4.867, 19.098], [7.65, 2.974, 22.531], [3.748, 1.132, 20.578], [10.37, 2.978, 22.727], [1.219, 1.136, 20.866], [10.453, 1.289, 19.24], [10.364, 9.974, 22.714], [7.603, 8.223, 24.481], [10.547, 4.604, 19.303], [2.394, 9.971, 22.522], [2.399, 6.473, 22.522], [7.852, 3.0, 20.345], [7.882, 6.411, 20.413], [4.789, 1.228, 24.535], [5.255, 8.175, 19.433], [3.646, 6.472, 24.11], [6.773, 1.746, 17.9], [5.229, 1.031, 19.099], [2.544, 6.529, 20.446], [6.44, 6.597, 19.0], [7.072, 4.159, 18.388], [3.896, 6.581, 18.888], [0.985, 4.728, 23.008], [8.056, 2.34, 13.32], [2.351, 8.226, 24.479], [1.41, 3.029, 18.963], [1.553, 10.388, 18.566], [8.898, 9.973, 24.111], [7.601, 1.228, 24.49], [2.943, 9.949, 17.143], [3.815, 8.215, 20.852], [4.791, 4.719, 24.53], [0.984, 8.227, 23.004], [6.233, 8.225, 23.011], [1.254, 4.751, 20.924], [6.462, 1.437, 20.728], [9.058, 4.74, 20.71], [2.011, 0.807, 15.793], [9.352, 2.974, 18.914], [9.447, 10.08, 18.9], [5.21, 8.037, 16.441], [3.366, 3.402, 15.202], [1.387, 6.372, 13.184], [10.847, 1.238, 15.444], [10.603, 8.284, 18.516], [6.444, 4.638, 20.826], [6.276, 1.466, 16.165], [2.524, 6.07, 17.018], [4.676, 0.661, 17.045], [4.284, 2.588, 14.023], [3.972, 9.745, 18.89], [1.89, 0.361, 11.202], [1.709, 8.532, 14.563], [5.865, 6.206, 14.082], [0.803, 5.1, 16.232], [5.389, 6.442, 15.782], [6.5, 9.808, 19.08], [7.3, 4.219, 13.645], [4.522, 0.452, 11.07], [9.059, 5.84, 18.316], [7.556, 0.536, 15.598], [8.836, 4.142, 16.223], [4.643, 5.212, 16.947], [3.74, 4.787, 20.597], [7.11, 5.984, 16.4], [5.277, 6.652, 11.818]]}, "run_times": ["melt and quench of 2 cells with the learned potential PET-MAD, 64 runs (170 atoms): 2,502 to 6,261 s each on 4 vCPUs (AMD EPYC, Intel Xeon).", "r²SCAN relaxation, 128 runs (170 atoms): 121 to 1,230 s each on 16 vCPUs (AMD EPYC, Intel Xeon).", "HSE06 single point, 4 runs (170 atoms): 420 to 879 s each on 16 vCPUs (AMD EPYC)."]}